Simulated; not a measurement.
{"formula": "YBiV2O8", "space_group": "I-4m2", "property": "Seebeck coefficient against doping and temperature", "of": {"carriers": "holes"}, "method": {"name": "Boltzmann equation at a constant relaxation time, on r²SCAN's bands with spin–orbit coupling", "program": "The DFT code and BoltzTraP2 26.3.1", "known_error": "In our only tests with gaps over 1 eV in r²SCAN, on three oxides and TiCoSb, whose gaps reach 2.2 eV, it fell short of all 14 measured coefficients, typically by a third."}, "notes": ["BoltzTraP2 interpolated the bands from 97 k-points that symmetry leaves distinct, and misses further points near the edges by about 1 meV.", "Each mass is that of one parabolic band with as many holes and the same conductivity or Seebeck coefficient.", "The values without an axis are for grains of all orientations side by side.", "While one sign of carrier conducts, the coefficient depends on how the relaxation time changes with energy, and not on its length. The second set of values has scattering in proportion to the density of states, which in doped crystals missed measurements by more, nearly always falling short, and sometimes had the wrong sign.", "The highest power factor is sought among the dopings of 10¹⁷ to 10²¹ per cm³ that give the coefficient the carriers' own sign, and leave the Fermi level within 0.5 eV of the gap.", "Doping only moves the Fermi level in the static crystal's bands, which is crude at 10²¹ per cm³. Phonon drag and polarons are left out, and whether the crystal can be so doped or so heated isn't calculated."], "values": {"net_doping_per_cm3": [1e+18, 1e+19, 1e+20, 1e+21], "seebeck_coefficient_microvolt_per_K": {"300 K": [593, 396, 208, 66], "600 K": [686, 488, 292, 116], "900 K": [733, 534, 337, 148]}, "seebeck_coefficient_with_scattering_by_density_of_states_microvolt_per_K": {"300 K": [521, 326, 151, 26], "600 K": [621, 423, 230, 61], "900 K": [674, 476, 279, 95]}, "seebeck_coefficient_by_axis_microvolt_per_K": {"a": {"300 K": [595, 398, 210, 66], "600 K": [687, 488, 293, 116], "900 K": [734, 536, 339, 151]}, "c": {"300 K": [591, 394, 206, 67], "600 K": [685, 486, 291, 116], "900 K": [731, 533, 335, 146]}}, "conductivity_over_relaxation_time_1e18_per_ohm_m_s": {"300 K": [0.02, 0.2, 1.9, 16], "600 K": [0.017, 0.17, 1.7, 14], "900 K": [0.014, 0.14, 1.4, 12]}, "conductivity_over_relaxation_time_by_axis_1e18_per_ohm_m_s": {"a": {"300 K": [0.015, 0.15, 1.5, 13], "600 K": [0.013, 0.13, 1.3, 11], "900 K": [0.011, 0.11, 1.1, 9.0]}, "c": {"300 K": [0.029, 0.29, 2.9, 24], "600 K": [0.025, 0.25, 2.5, 21], "900 K": [0.02, 0.2, 2.0, 17]}}, "fermi_level_below_the_valence_band_top_eV": {"300 K": [-0.11, -0.05, 0.02, 0.15], "600 K": [-0.28, -0.16, -0.04, 0.13], "900 K": [-0.48, -0.3, -0.12, 0.09]}, "conductivity_mass_in_electron_masses": {"300 K": [1.4, 1.4, 1.5, 1.7], "600 K": [1.7, 1.7, 1.7, 2.0], "900 K": [2.0, 2.0, 2.1, 2.4]}, "seebeck_mass_in_electron_masses": {"300 K": [2.2, 2.2, 2.2, 2.3], "600 K": [2.2, 2.2, 2.2, 2.2], "900 K": [2.1, 2.1, 2.1, 2.0]}, "highest_power_factor_over_relaxation_time_1e10_W_per_m_K2_s": {"300 K": 9.5, "600 K": 21, "900 K": 27}, "doping_at_that_power_factor_per_cm3": {"300 K": 3e+20, "600 K": 5e+20, "900 K": 7e+20}, "seebeck_coefficient_at_that_power_factor_microvolt_per_K": {"300 K": 137, "600 K": 162, "900 K": 178}, "gap_of_these_bands_eV": 3.0}, "structure": {"cell": {"a": 7.219, "c": 6.362}, "sites": [["Y", "2a", 0, 0, 0], ["Bi", "2c", 0, 0.5, 0.25], ["V", "2b", 0, 0, 0.5], ["V", "2d", 0, 0.5, 0.75], ["O", "8i", 0.1795, 0, 0.6749], ["O", "8i", 0.3148, 0, 0.0816]], "relaxed_in": "r²SCAN", "starting_structure": "a calculated one from the Materials Project"}, "ground_state": {"method": "r²SCAN", "program": "dft", "energy_above_hull_meV_per_atom": 5, "magnetic_order": "none"}, "notes_on_the_results": {"notes": ["The bands have a gap of 3.00 eV, against a gap of 3.06 eV without spin–orbit coupling.", "Within 0.3 eV of their top, the valence bands have maxima at the zone-boundary point k = (0.5, 0.5, 0.5) (2 valleys, in one spin–orbit branch) and at the zone-boundary point k = (0.5, 0.5, 0.5) (2 valleys, in one spin–orbit branch, 0.02 eV lower). Here k is in the reciprocal axes of the conventional cell. Valleys with a barrier of under 15 meV between them count as one. Where the coupling parts the spins, a valley that is named for a point may lie beside it.", "The remaining notes are on the crystal's structure and ground state.", "Without spin–orbit coupling, a wide gap in r²SCAN of an oxide of Bi is typically within about 10% of the measured edge of absorption."]}, "run_times": {"this_property": ["r²SCAN+SOC single point with band energies, 2 runs (12 atoms, 4×4×4 k-mesh): 13 s (bands at 30 k-points) and 18 s (bands at 103 k-points) on 16 vCPUs (AMD EPYC).", "BoltzTraP2, band interpolation and Boltzmann transport (12 atoms, 24 bands, 97 irreducible k-points): 7 s on 4 vCPUs (AMD EPYC).", "BoltzTraP2, band interpolation and search for valleys (12 atoms, 24 bands, 97 irreducible k-points): 2 s on 4 vCPUs (AMD EPYC).", "Together these used 8.9 vCPU-minutes."]}}